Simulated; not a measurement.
{"formula": "CaRu2PN", "space_group": "Cmcm", "property": "plasma frequency and Fermi velocity", "method": {"name": "r²SCAN", "program": "The DFT code and BoltzTraP2 26.3.1", "known_error": "In our tests on 28 metals, its plasma frequencies missed the measured ones by 13% in the median and were mostly too high, most of all in the magnets Fe and FeSn, at 1.7 and 2.6 times the measured."}, "notes": ["BoltzTraP2 interpolated the bands from 252 irreducible k-points. The sums over the Fermi surface are at 300 K, without spin–orbit coupling. The plasma frequency is Drude's, unscreened. All electrons are taken to have one mean free path λ, which isn't calculated. Correlations that make electrons heavier are left out."], "values": {"plasma_frequency_eV": 3.84, "rms_fermi_velocity_1e5_m_per_s": 4.9, "resistivity_times_mean_free_path_1e-16_ohm_m2": 16.9, "lowest_plasma_frequency_eV": 3.02, "highest_plasma_frequency_eV": 4.32, "resistivity_times_mean_free_path_along_best_axis_1e-16_ohm_m2": 13.8, "resistivity_times_mean_free_path_along_worst_axis_1e-16_ohm_m2": 27.1}, "structure": {"cell": {"a": 3.67, "b": 11.168, "c": 6.97}, "sites": [["Ca", "4c", 0, 0.46, 0.25], ["Ru", "8f", 0, 0.1639, 0.0513], ["P", "4c", 0, 0.7308, 0.25], ["N", "4a", 0, 0, 0]], "relaxed_in": "r²SCAN", "starting_structure": "a calculated one from the Alexandria database"}, "ground_state": {"method": "r²SCAN", "program": "dft", "energy_above_hull_meV_per_atom": 107, "magnetic_order": "none"}, "notes_on_the_results": {"notes": ["The plasma frequency is 4.32 eV along b, 4.07 along c and 3.02 along a, with a root mean square of 3.84. On their own k-mesh, these sums have 0.34 states per eV and atom at the Fermi level.", "The resistivity times λ is 13.8 × 10⁻¹⁶ Ω m² along b, 14.7 along c and 27.1 along a, with a harmonic mean of 16.9."]}, "run_times": {"this_property": ["r²SCAN single point with band energies, 3 runs (10 atoms, 324 k-points): from 7 s (bands at 320 k-points) to 17 s (bands at 252 k-points) on 16 vCPUs, summing to 33 s.", "BoltzTraP2, band interpolation and Boltzmann transport, 2 runs (10 atoms): 3 s (5 bands, 102 irreducible k-points) and 4 s (6 bands, 252 irreducible k-points) on 4 vCPUs (AMD EPYC).", "Together these used 9.3 vCPU-minutes."]}}